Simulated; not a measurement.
{"material": "amorphous Ba₀.₈Ti₀.₂O₁.₂ on GaN", "family": "amorphous insulators on GaN and silicon carbide", "design": {"channel": "GaN", "host": "Ba", "guest": "Ti", "share": 0.2, "nitrogen": 0}, "what": "one periodic stack of amorphous Ba₀.₈Ti₀.₂O₁.₂ and GaN(0001), with two interfaces", "formula": "Ba36Ga120Ti9H18N120O63", "method": "Quenched from the melt with the learned potential PET-MAD, and partly relaxed in r²SCAN with the channel's inner planes held. The barriers use this stack's line-up, HSE06 edges for the channel, and dielectric-dependent PBE0 edges for the vibrating glass. The channel is two mirrored halves, whose backs are capped with hydrogen and face each other across a gap.", "check_against_measurements": {"summary": "Barriers for holes were compared with 18 photoemission values from three groups, mostly of simple oxides on GaN. A change of insulator within one group's values was 0.63 eV off, against 1.03 eV for predicting no change, but among the metal oxides alone it was hardly better than predicting no change. Barriers for electrons failed the same check (1.6 eV off, no better than no change), and oxynitrides, the interface's own dipole and the other properties are unchecked.", "properties": {"barrier for holes": {"bar": "missed, with an error in a change of 0.63 eV, where 0.5 was allowed and predicting no change gives 1.03", "least_change_taken_as_resolved": "0.65 eV"}}, "failed": {"barrier for electrons": "an error in a change of 1.63 eV, against a bar of 0.50 and 1.60 for predicting no change"}}, "known_limit": "Against 12 measured cases on GaN and SiC, ten of this method's conduction edges were within about 0.8 eV, as often high as low. MgO's was about 3 eV too low, and that of an oxide of Al and Ti 1.5 eV too high. So a change in the barrier for electrons between insulators was no better than predicting none.", "caveats": ["By our own rule, a cell is partly crystallised if its cations' strongest Bragg peak is over half a perfect crystal's. Glassy ones have 0.15 to 0.4 of it, and some lie between.", "The hybrid's gaps of these glasses can miss those of real films by about 2 eV either way. Silica's is 9.9 eV against a measured 8.9 (Afanas'ev and Stesmans, 2000), and MgO's barriers on GaN are 2.3 eV for holes and 0.1 for electrons, against a measured 1.2 and 2.8 (Supardan and colleagues, 2019)."], "quench_ps": 13.8, "partly_crystallised": false, "strongest_bragg_peak_of_the_cations": 0.268, "barriers_ev": {"electrons": 1.507, "holes": -0.014}, "r2scan_gap_at_one_k_point_ev": 1.609, "largest_force_left_ev_angstrom": 0.106, "structure_from_learned_potential": {"lattice_angstrom": [[9.567, 5.524, 0.0], [-9.567, 5.524, 0.0], [0.0, 0.0, 52.234]], "sites_fractional": [["Ga", 0.9994, 0.5085, 0.54], ["Ga", 0.1704, 0.8386, 0.5391], ["Ga", 0.0022, 0.9965, 0.5266], ["Ga", 0.1554, 0.329, 0.5408], ["Ga", 0.3378, 0.6627, 0.5399], ["Ga", 0.3357, 0.1661, 0.5373], ["Ga", 0.4912, 0.4901, 0.5365], ["Ga", 0.6854, 0.8276, 0.5354], ["Ga", 0.5005, 0.9962, 0.5392], ["Ga", 0.6708, 0.3369, 0.5361], ["Ga", 0.8251, 0.677, 0.535], ["Ga", 0.8285, 0.1528, 0.5384], ["N", 0.1724, 0.6712, 0.5269], ["N", 0.3368, 0.0002, 0.5252], ["N", 0.1687, 0.1679, 0.5255], ["N", 0.3234, 0.4907, 0.5258], ["N", 0.511, 0.833, 0.5274], ["N", 0.4997, 0.3281, 0.5242], ["N", 0.6521, 0.6528, 0.522], ["N", 0.8363, 0.998, 0.522], ["N", 0.6662, 0.1643, 0.5263], ["N", 0.8341, 0.5092, 0.5254], ["N", 0.0034, 0.8294, 0.5233], ["N", 0.9911, 0.3322, 0.527], ["Ga", 0.1676, 0.6669, 0.4888], ["Ga", 0.334, 0.9999, 0.4879], ["Ga", 0.1709, 0.1714, 0.4869], ["Ga", 0.3318, 0.4993, 0.4883], ["Ga", 0.5005, 0.8328, 0.4886], ["Ga", 0.5005, 0.3332, 0.4872], ["Ga", 0.6643, 0.6645, 0.4859], ["Ga", 0.8309, 0.0004, 0.4852], ["Ga", 0.666, 0.1657, 0.4882], ["Ga", 0.8341, 0.5008, 0.4877], ["Ga", 0.0011, 0.8297, 0.4858], ["Ga", 0.9991, 0.3337, 0.4889], ["N", 0.0, 0.5, 0.4752], ["N", 0.1667, 0.8333, 0.4752], ["N", 0.0, 0.0, 0.4752], ["N", 0.1667, 0.3333, 0.4752], ["N", 0.3333, 0.6667, 0.4752], ["N", 0.3333, 0.1667, 0.4752], ["N", 0.5, 0.5, 0.4752], ["N", 0.6667, 0.8333, 0.4752], ["N", 0.5, 0.0, 0.4752], ["N", 0.6667, 0.3333, 0.4752], ["N", 0.8333, 0.6667, 0.4752], ["N", 0.8333, 0.1667, 0.4752], ["Ga", 0.0, 0.5, 0.4377], ["Ga", 0.1667, 0.8333, 0.4377], ["Ga", 0.0, 0.0, 0.4377], ["Ga", 0.1667, 0.3333, 0.4377], ["Ga", 0.3333, 0.6667, 0.4377], ["Ga", 0.3333, 0.1667, 0.4377], ["Ga", 0.5, 0.5, 0.4377], ["Ga", 0.6667, 0.8333, 0.4377], ["Ga", 0.5, 0.0, 0.4377], ["Ga", 0.6667, 0.3333, 0.4377], ["Ga", 0.8333, 0.6667, 0.4377], ["Ga", 0.8333, 0.1667, 0.4377], ["N", 0.1667, 0.6667, 0.4255], ["N", 0.3333, 1.0, 0.4255], ["N", 0.1667, 0.1667, 0.4255], ["N", 0.3333, 0.5, 0.4255], ["N", 0.5, 0.8333, 0.4255], ["N", 0.5, 0.3333, 0.4255], ["N", 0.6667, 0.6667, 0.4255], ["N", 0.8333, 1.0, 0.4255], ["N", 0.6667, 0.1667, 0.4255], ["N", 0.8333, 0.5, 0.4255], ["N", 0.0, 0.8333, 0.4255], ["N", 1.0, 0.3333, 0.4255], ["Ga", 0.1667, 0.6667, 0.388], ["Ga", 0.3333, 1.0, 0.388], ["Ga", 0.1667, 0.1667, 0.388], ["Ga", 0.3333, 0.5, 0.388], ["Ga", 0.5, 0.8333, 0.388], ["Ga", 0.5, 0.3333, 0.388], ["Ga", 0.6667, 0.6667, 0.388], ["Ga", 0.8333, 1.0, 0.388], ["Ga", 0.6667, 0.1667, 0.388], ["Ga", 0.8333, 0.5, 0.388], ["Ga", 0.0, 0.8333, 0.388], ["Ga", 1.0, 0.3333, 0.388], ["N", 0.0, 0.5, 0.3757], ["N", 0.1667, 0.8333, 0.3757], ["N", 0.0, 0.0, 0.3757], ["N", 0.1667, 0.3333, 0.3757], ["N", 0.3333, 0.6667, 0.3757], ["N", 0.3333, 0.1667, 0.3757], ["N", 0.5, 0.5, 0.3757], ["N", 0.6667, 0.8333, 0.3757], ["N", 0.5, 0.0, 0.3757], ["N", 0.6667, 0.3333, 0.3757], ["N", 0.8333, 0.6667, 0.3757], ["N", 0.8333, 0.1667, 0.3757], ["Ga", 0.0, 0.5, 0.3383], ["Ga", 0.1667, 0.8333, 0.3383], ["Ga", 0.0, 0.0, 0.3383], ["Ga", 0.1667, 0.3333, 0.3383], ["Ga", 0.3333, 0.6667, 0.3383], ["Ga", 0.3333, 0.1667, 0.3383], ["Ga", 0.5, 0.5, 0.3383], ["Ga", 0.6667, 0.8333, 0.3383], ["Ga", 0.5, 0.0, 0.3383], ["Ga", 0.6667, 0.3333, 0.3383], ["Ga", 0.8333, 0.6667, 0.3383], ["Ga", 0.8333, 0.1667, 0.3383], ["N", 0.1667, 0.6667, 0.326], ["N", 0.3333, 1.0, 0.326], ["N", 0.1667, 0.1667, 0.326], ["N", 0.3333, 0.5, 0.326], ["N", 0.5, 0.8333, 0.326], ["N", 0.5, 0.3333, 0.326], ["N", 0.6667, 0.6667, 0.326], ["N", 0.8333, 1.0, 0.326], ["N", 0.6667, 0.1667, 0.326], ["N", 0.8333, 0.5, 0.326], ["N", 0.0, 0.8333, 0.326], ["N", 1.0, 0.3333, 0.326], ["H", 0.3333, 1.0, 0.3065], ["H", 0.1667, 0.1667, 0.3065], ["H", 0.3333, 0.5, 0.3065], ["H", 0.5, 0.8333, 0.3065], ["H", 0.6667, 0.6667, 0.3065], ["H", 0.6667, 0.1667, 0.3065], ["H", 0.8333, 0.5, 0.3065], ["H", 0.0, 0.8333, 0.3065], ["H", 1.0, 0.3333, 0.3065], ["Ga", 0.9941, 0.4939, 0.0076], ["Ga", 0.1638, 0.8388, 0.9976], ["Ga", 0.992, 0.001, 0.9978], ["Ga", 0.1701, 0.3287, 0.9981], ["Ga", 0.3289, 0.6644, 0.9993], ["Ga", 0.3482, 0.1698, 0.9967], ["Ga", 0.4959, 0.5074, 0.9978], ["Ga", 0.663, 0.8489, 0.0049], ["Ga", 0.5126, 0.9998, 0.0032], ["Ga", 0.6799, 0.3388, 0.9978], ["Ga", 0.8255, 0.6726, 0.9977], ["Ga", 0.8098, 0.1476, 0.0018], ["N", 0.162, 0.6664, 0.0111], ["N", 0.3386, 0.9984, 0.0109], ["N", 0.1716, 0.1629, 0.01], ["N", 0.3262, 0.4979, 0.0122], ["N", 0.487, 0.8246, 0.0148], ["N", 0.5096, 0.3433, 0.0099], ["N", 0.6616, 0.6752, 0.0116], ["N", 0.8358, 0.0026, 0.0152], ["N", 0.664, 0.1735, 0.0146], ["N", 0.8343, 0.5089, 0.0128], ["N", 0.9964, 0.836, 0.0108], ["N", 0.992, 0.3219, 0.0097], ["Ga", 0.1689, 0.6698, 0.0498], ["Ga", 0.3334, 0.0004, 0.049], ["Ga", 0.1677, 0.1653, 0.0483], ["Ga", 0.3331, 0.4998, 0.0493], ["Ga", 0.4977, 0.8317, 0.0514], ["Ga", 0.5011, 0.3346, 0.0481], ["Ga", 0.6658, 0.6665, 0.0494], ["Ga", 0.8352, 0.0003, 0.0515], ["Ga", 0.6665, 0.1685, 0.0511], ["Ga", 0.8305, 0.5011, 0.0503], ["Ga", 0.9991, 0.8336, 0.0485], ["Ga", 0.0, 0.3297, 0.05], ["N", 0.0, 0.5, 0.062], ["N", 0.1667, 0.8333, 0.062], ["N", 0.0, 0.0, 0.062], ["N", 0.1667, 0.3333, 0.062], ["N", 0.3333, 0.6667, 0.062], ["N", 0.3333, 0.1667, 0.062], ["N", 0.5, 0.5, 0.062], ["N", 0.6667, 0.8333, 0.062], ["N", 0.5, 0.0, 0.062], ["N", 0.6667, 0.3333, 0.062], ["N", 0.8333, 0.6667, 0.062], ["N", 0.8333, 0.1667, 0.062], ["Ga", 0.0, 0.5, 0.0994], ["Ga", 0.1667, 0.8333, 0.0994], ["Ga", 0.0, 0.0, 0.0994], ["Ga", 0.1667, 0.3333, 0.0994], ["Ga", 0.3333, 0.6667, 0.0994], ["Ga", 0.3333, 0.1667, 0.0994], ["Ga", 0.5, 0.5, 0.0994], ["Ga", 0.6667, 0.8333, 0.0994], ["Ga", 0.5, 0.0, 0.0994], ["Ga", 0.6667, 0.3333, 0.0994], ["Ga", 0.8333, 0.6667, 0.0994], ["Ga", 0.8333, 0.1667, 0.0994], ["N", 0.1667, 0.6667, 0.1117], ["N", 0.3333, 1.0, 0.1117], ["N", 0.1667, 0.1667, 0.1117], ["N", 0.3333, 0.5, 0.1117], ["N", 0.5, 0.8333, 0.1117], ["N", 0.5, 0.3333, 0.1117], ["N", 0.6667, 0.6667, 0.1117], ["N", 0.8333, 1.0, 0.1117], ["N", 0.6667, 0.1667, 0.1117], ["N", 0.8333, 0.5, 0.1117], ["N", 0.0, 0.8333, 0.1117], ["N", 1.0, 0.3333, 0.1117], ["Ga", 0.1667, 0.6667, 0.1492], ["Ga", 0.3333, 1.0, 0.1492], ["Ga", 0.1667, 0.1667, 0.1492], ["Ga", 0.3333, 0.5, 0.1492], ["Ga", 0.5, 0.8333, 0.1492], ["Ga", 0.5, 0.3333, 0.1492], ["Ga", 0.6667, 0.6667, 0.1492], ["Ga", 0.8333, 1.0, 0.1492], ["Ga", 0.6667, 0.1667, 0.1492], ["Ga", 0.8333, 0.5, 0.1492], ["Ga", 0.0, 0.8333, 0.1492], ["Ga", 1.0, 0.3333, 0.1492], ["N", 0.0, 0.5, 0.1614], ["N", 0.1667, 0.8333, 0.1614], ["N", 0.0, 0.0, 0.1614], ["N", 0.1667, 0.3333, 0.1614], ["N", 0.3333, 0.6667, 0.1614], ["N", 0.3333, 0.1667, 0.1614], ["N", 0.5, 0.5, 0.1614], ["N", 0.6667, 0.8333, 0.1614], ["N", 0.5, 0.0, 0.1614], ["N", 0.6667, 0.3333, 0.1614], ["N", 0.8333, 0.6667, 0.1614], ["N", 0.8333, 0.1667, 0.1614], ["Ga", 0.0, 0.5, 0.1989], ["Ga", 0.1667, 0.8333, 0.1989], ["Ga", 0.0, 0.0, 0.1989], ["Ga", 0.1667, 0.3333, 0.1989], ["Ga", 0.3333, 0.6667, 0.1989], ["Ga", 0.3333, 0.1667, 0.1989], ["Ga", 0.5, 0.5, 0.1989], ["Ga", 0.6667, 0.8333, 0.1989], ["Ga", 0.5, 0.0, 0.1989], ["Ga", 0.6667, 0.3333, 0.1989], ["Ga", 0.8333, 0.6667, 0.1989], ["Ga", 0.8333, 0.1667, 0.1989], ["N", 0.1667, 0.6667, 0.2111], ["N", 0.3333, 1.0, 0.2111], ["N", 0.1667, 0.1667, 0.2111], ["N", 0.3333, 0.5, 0.2111], ["N", 0.5, 0.8333, 0.2111], ["N", 0.5, 0.3333, 0.2111], ["N", 0.6667, 0.6667, 0.2111], ["N", 0.8333, 1.0, 0.2111], ["N", 0.6667, 0.1667, 0.2111], ["N", 0.8333, 0.5, 0.2111], ["N", 0.0, 0.8333, 0.2111], ["N", 1.0, 0.3333, 0.2111], ["H", 0.3333, 1.0, 0.2307], ["H", 0.1667, 0.1667, 0.2307], ["H", 0.3333, 0.5, 0.2307], ["H", 0.5, 0.8333, 0.2307], ["H", 0.6667, 0.6667, 0.2307], ["H", 0.6667, 0.1667, 0.2307], ["H", 0.8333, 0.5, 0.2307], ["H", 0.0, 0.8333, 0.2307], ["H", 1.0, 0.3333, 0.2307], ["O", 0.3877, 0.5454, 0.9158], ["Ba", 0.8648, 0.2939, 0.5967], ["O", 0.7567, 0.3401, 0.9662], ["O", 0.288, 0.9885, 0.9027], ["O", 0.8184, 0.5761, 0.7942], ["O", 0.4014, 0.6734, 0.8252], ["Ti", 0.3269, 0.0103, 0.8075], ["Ba", 0.9757, 0.5954, 0.9478], ["Ba", 0.217, 0.053, 0.6613], ["O", 0.2687, 0.9374, 0.6212], ["Ba", 0.5635, 0.8018, 0.7875], ["Ba", 0.5433, 0.9825, 0.658], ["Ba", 0.4909, 0.6799, 0.873], ["O", 0.1821, 0.3365, 0.9627], ["O", 0.7398, 0.8034, 0.7415], ["O", 0.7493, 0.9293, 0.8264], ["O", 0.4721, 0.7957, 0.7376], ["O", 0.8267, 0.8536, 0.6195], ["O", 0.3071, 0.3178, 0.6524], ["O", 0.7986, 0.7883, 0.5617], ["O", 0.3338, 0.4055, 0.8535], ["Ba", 0.9082, 0.8001, 0.8234], ["O", 0.3272, 0.7895, 0.8636], ["Ba", 0.5653, 0.3323, 0.6572], ["O", 0.4744, 0.5285, 0.9636], ["Ti", 0.7532, 0.4246, 0.881], ["O", 0.9799, 0.9258, 0.6825], ["Ba", 0.1269, 0.417, 0.8816], ["Ba", 0.913, 0.3094, 0.746], ["Ti", 0.2887, 0.7464, 0.8302], ["Ba", 0.0756, 0.675, 0.7734], ["O", 0.4283, 0.1513, 0.8305], ["Ti", 0.3521, 0.0277, 0.5922], ["O", 0.1616, 0.8451, 0.9627], ["O", 0.5296, 0.624, 0.7023], ["O", 0.8629, 0.5522, 0.9051], ["O", 0.6826, 0.9293, 0.693], ["Ba", 0.397, 0.9373, 0.9417], ["Ba", 0.3082, 0.4713, 0.7417], ["Ba", 0.686, 0.5479, 0.7552], ["Ba", 0.0411, 0.9995, 0.7477], ["O", 0.6828, 0.3551, 0.5721], ["O", 0.7976, 0.0749, 0.5708], ["O", 0.3011, 0.0625, 0.7766], ["O", 0.6545, 0.9928, 0.978], ["O", 0.881, 0.52, 0.7368], ["O", 0.176, 0.8707, 0.8248], ["Ti", 0.61, 0.7941, 0.7188], ["Ba", 0.3958, 0.9891, 0.7346], ["O", 0.0807, 0.2255, 0.7262], ["O", 0.4292, 0.0785, 0.6837], ["Ba", 0.157, 0.0756, 0.9381], ["O", 0.0621, 0.4583, 0.6309], ["O", 0.3566, 0.6535, 0.5742], ["O", 0.7604, 0.5193, 0.8518], ["Ba", 0.5791, 0.3959, 0.9397], ["Ti", 0.2904, 0.5154, 0.9449], ["Ba", 0.0028, 0.0219, 0.5885], ["Ba", 0.8406, 0.6424, 0.601], ["O", 0.4974, 0.4675, 0.571], ["O", 0.9879, 0.5337, 0.5743], ["O", 0.0316, 0.4507, 0.6851], ["O", 0.9834, 0.027, 0.7934], ["Ba", 0.8612, 0.3899, 0.8217], ["O", 0.9918, 0.9188, 0.867], ["Ti", 0.9333, 0.4254, 0.6561], ["Ba", 0.8482, 0.0357, 0.8747], ["O", 0.8585, 0.5433, 0.6539], ["O", 0.9845, 0.2216, 0.834], ["O", 0.7897, 0.651, 0.9635], ["O", 0.3932, 0.8867, 0.8022], ["Ti", 0.5348, 0.3391, 0.5897], ["Ba", 0.5151, 0.0602, 0.8757], ["O", 0.4934, 0.1857, 0.6121], ["O", 0.1176, 0.29, 0.5749], ["O", 0.3881, 0.1661, 0.9627], ["Ba", 0.9295, 0.2279, 0.942], ["O", 0.5749, 0.3114, 0.8917], ["Ba", 0.3123, 0.441, 0.6055], ["O", 0.3408, 0.683, 0.9636], ["Ba", 0.7583, 0.7592, 0.6636], ["O", 0.7878, 0.246, 0.6517], ["O", 0.3496, 0.1807, 0.5736], ["Ba", 0.5954, 0.825, 0.5956], ["O", 0.9404, 0.014, 0.9648], ["Ba", 0.3033, 0.5265, 0.6698], ["Ba", 0.5311, 0.4188, 0.8245], ["O", 0.1512, 0.842, 0.7337], ["O", 0.464, 0.9749, 0.5751], ["Ba", 0.9484, 0.1394, 0.6863], ["O", 0.5973, 0.4641, 0.6157], ["O", 0.818, 0.3077, 0.8713], ["O", 0.1701, 0.8908, 0.573], ["O", 0.808, 0.1679, 0.7889], ["Ba", 0.0839, 0.7707, 0.8798], ["Ba", 0.2351, 0.1507, 0.8687], ["Ba", 0.1999, 0.6899, 0.6044], ["O", 0.0574, 0.1931, 0.9034], ["Ba", 0.2189, 0.4196, 0.8101], ["O", 0.4289, 0.7172, 0.635], ["Ba", 0.0012, 0.6734, 0.7018], ["Ba", 0.6618, 0.784, 0.944], ["O", 0.1242, 0.4865, 0.9299], ["Ti", 0.8812, 0.0892, 0.8099], ["O", 0.6213, 0.9051, 0.9031], ["O", 0.1277, 0.4826, 0.7672], ["O", 0.1197, 0.5867, 0.8272], ["O", 0.4567, 0.5053, 0.7809]]}, "structure_after_r2scan": {"lattice_angstrom": [[9.567, 5.524, 0.0], [-9.567, 5.524, 0.0], [0.0, 0.0, 52.234]], "sites_fractional": [["Ga", 0.001, 0.5099, 0.5402], ["Ga", 0.1709, 0.8391, 0.539], ["Ga", 0.0024, 0.9962, 0.5273], ["Ga", 0.1564, 0.3294, 0.5408], ["Ga", 0.339, 0.6627, 0.54], ["Ga", 0.3366, 0.1666, 0.5374], ["Ga", 0.4928, 0.4905, 0.5368], ["Ga", 0.6852, 0.8276, 0.5356], ["Ga", 0.5003, 0.9962, 0.5396], ["Ga", 0.6713, 0.3362, 0.5364], ["Ga", 0.8255, 0.6769, 0.5354], ["Ga", 0.8284, 0.1527, 0.5385], ["N", 0.1739, 0.6719, 0.5268], ["N", 0.3377, 0.0008, 0.5252], ["N", 0.1691, 0.1678, 0.5254], ["N", 0.3251, 0.491, 0.5258], ["N", 0.5113, 0.8335, 0.5273], ["N", 0.5011, 0.3287, 0.5242], ["N", 0.6532, 0.6535, 0.522], ["N", 0.8366, 0.9978, 0.5221], ["N", 0.6661, 0.1638, 0.5262], ["N", 0.8345, 0.5093, 0.5256], ["N", 0.0035, 0.8293, 0.5232], ["N", 0.9917, 0.3327, 0.527], ["Ga", 0.168, 0.6672, 0.4889], ["Ga", 0.3343, 0.0, 0.488], ["Ga", 0.1708, 0.1713, 0.4871], ["Ga", 0.332, 0.4992, 0.4885], ["Ga", 0.5008, 0.8331, 0.4888], ["Ga", 0.5007, 0.3334, 0.4874], ["Ga", 0.6643, 0.6645, 0.486], ["Ga", 0.8312, 0.0004, 0.4855], ["Ga", 0.6658, 0.1656, 0.4883], ["Ga", 0.8342, 0.5011, 0.488], ["Ga", 0.0011, 0.8298, 0.486], ["Ga", 0.999, 0.3338, 0.4891], ["N", 0.0, 0.5, 0.4752], ["N", 0.1667, 0.8333, 0.4752], ["N", 0.0, 0.0, 0.4752], ["N", 0.1667, 0.3333, 0.4752], ["N", 0.3333, 0.6667, 0.4752], ["N", 0.3333, 0.1667, 0.4752], ["N", 0.5, 0.5, 0.4752], ["N", 0.6667, 0.8333, 0.4752], ["N", 0.5, 0.0, 0.4752], ["N", 0.6667, 0.3333, 0.4752], ["N", 0.8333, 0.6667, 0.4752], ["N", 0.8333, 0.1667, 0.4752], ["Ga", 0.0, 0.5, 0.4377], ["Ga", 0.1667, 0.8333, 0.4377], ["Ga", 0.0, 0.0, 0.4377], ["Ga", 0.1667, 0.3333, 0.4377], ["Ga", 0.3333, 0.6667, 0.4377], ["Ga", 0.3333, 0.1667, 0.4377], ["Ga", 0.5, 0.5, 0.4377], ["Ga", 0.6667, 0.8333, 0.4377], ["Ga", 0.5, 0.0, 0.4377], ["Ga", 0.6667, 0.3333, 0.4377], ["Ga", 0.8333, 0.6667, 0.4377], ["Ga", 0.8333, 0.1667, 0.4377], ["N", 0.1667, 0.6667, 0.4255], ["N", 0.3333, 1.0, 0.4255], ["N", 0.1667, 0.1667, 0.4255], ["N", 0.3333, 0.5, 0.4255], ["N", 0.5, 0.8333, 0.4255], ["N", 0.5, 0.3333, 0.4255], ["N", 0.6667, 0.6667, 0.4255], ["N", 0.8333, 1.0, 0.4255], ["N", 0.6667, 0.1667, 0.4255], ["N", 0.8333, 0.5, 0.4255], ["N", 0.0, 0.8333, 0.4255], ["N", 1.0, 0.3333, 0.4255], ["Ga", 0.1667, 0.6667, 0.388], ["Ga", 0.3333, 1.0, 0.388], ["Ga", 0.1667, 0.1667, 0.388], ["Ga", 0.3333, 0.5, 0.388], ["Ga", 0.5, 0.8333, 0.388], ["Ga", 0.5, 0.3333, 0.388], ["Ga", 0.6667, 0.6667, 0.388], ["Ga", 0.8333, 1.0, 0.388], ["Ga", 0.6667, 0.1667, 0.388], ["Ga", 0.8333, 0.5, 0.388], ["Ga", 0.0, 0.8333, 0.388], ["Ga", 1.0, 0.3333, 0.388], ["N", 0.0, 0.5, 0.3757], ["N", 0.1667, 0.8333, 0.3757], ["N", 0.0, 0.0, 0.3757], ["N", 0.1667, 0.3333, 0.3757], ["N", 0.3333, 0.6667, 0.3757], ["N", 0.3333, 0.1667, 0.3757], ["N", 0.5, 0.5, 0.3757], ["N", 0.6667, 0.8333, 0.3757], ["N", 0.5, 0.0, 0.3757], ["N", 0.6667, 0.3333, 0.3757], ["N", 0.8333, 0.6667, 0.3757], ["N", 0.8333, 0.1667, 0.3757], ["Ga", 0.0, 0.5, 0.3383], ["Ga", 0.1667, 0.8333, 0.3383], ["Ga", 0.0, 0.0, 0.3383], ["Ga", 0.1667, 0.3333, 0.3383], ["Ga", 0.3333, 0.6667, 0.3383], ["Ga", 0.3333, 0.1667, 0.3383], ["Ga", 0.5, 0.5, 0.3383], ["Ga", 0.6667, 0.8333, 0.3383], ["Ga", 0.5, 0.0, 0.3383], ["Ga", 0.6667, 0.3333, 0.3383], ["Ga", 0.8333, 0.6667, 0.3383], ["Ga", 0.8333, 0.1667, 0.3383], ["N", 0.1667, 0.6667, 0.326], ["N", 0.3333, 1.0, 0.326], ["N", 0.1667, 0.1667, 0.326], ["N", 0.3333, 0.5, 0.326], ["N", 0.5, 0.8333, 0.326], ["N", 0.5, 0.3333, 0.326], ["N", 0.6667, 0.6667, 0.326], ["N", 0.8333, 1.0, 0.326], ["N", 0.6667, 0.1667, 0.326], ["N", 0.8333, 0.5, 0.326], ["N", 0.0, 0.8333, 0.326], ["N", 1.0, 0.3333, 0.326], ["H", 0.3333, 1.0, 0.3065], ["H", 0.1667, 0.1667, 0.3065], ["H", 0.3333, 0.5, 0.3065], ["H", 0.5, 0.8333, 0.3065], ["H", 0.6667, 0.6667, 0.3065], ["H", 0.6667, 0.1667, 0.3065], ["H", 0.8333, 0.5, 0.3065], ["H", 0.0, 0.8333, 0.3065], ["H", 1.0, 0.3333, 0.3065], ["Ga", 0.9935, 0.4943, 0.0067], ["Ga", 0.165, 0.8395, 0.9974], ["Ga", 0.9938, 0.0027, 0.9976], ["Ga", 0.1718, 0.3305, 0.9979], ["Ga", 0.3302, 0.6648, 0.9994], ["Ga", 0.3488, 0.1704, 0.9967], ["Ga", 0.4968, 0.5074, 0.9981], ["Ga", 0.6641, 0.85, 0.004], ["Ga", 0.513, 1.0, 0.0028], ["Ga", 0.6813, 0.3388, 0.9982], ["Ga", 0.8264, 0.6733, 0.9975], ["Ga", 0.8111, 0.1487, 0.0011], ["N", 0.1626, 0.6664, 0.0112], ["N", 0.3395, 0.9992, 0.011], ["N", 0.1733, 0.1647, 0.0101], ["N", 0.3274, 0.4987, 0.0125], ["N", 0.4887, 0.8256, 0.0148], ["N", 0.5107, 0.3433, 0.0101], ["N", 0.6628, 0.6764, 0.0115], ["N", 0.8364, 0.0034, 0.0149], ["N", 0.6649, 0.1727, 0.0146], ["N", 0.8348, 0.5098, 0.013], ["N", 0.9975, 0.8369, 0.0108], ["N", 0.9933, 0.3231, 0.0099], ["Ga", 0.1685, 0.6694, 0.0495], ["Ga", 0.3338, 0.0004, 0.0488], ["Ga", 0.1679, 0.1656, 0.0481], ["Ga", 0.333, 0.4998, 0.0493], ["Ga", 0.4981, 0.8318, 0.0512], ["Ga", 0.5014, 0.3347, 0.048], ["Ga", 0.666, 0.6671, 0.0491], ["Ga", 0.8351, 0.0004, 0.0511], ["Ga", 0.6665, 0.1682, 0.0509], ["Ga", 0.831, 0.5015, 0.0501], ["Ga", 0.9991, 0.8338, 0.0483], ["Ga", 0.9999, 0.3297, 0.0495], ["N", 0.0, 0.5, 0.062], ["N", 0.1667, 0.8333, 0.062], ["N", 0.0, 0.0, 0.062], ["N", 0.1667, 0.3333, 0.062], ["N", 0.3333, 0.6667, 0.062], ["N", 0.3333, 0.1667, 0.062], ["N", 0.5, 0.5, 0.062], ["N", 0.6667, 0.8333, 0.062], ["N", 0.5, 0.0, 0.062], ["N", 0.6667, 0.3333, 0.062], ["N", 0.8333, 0.6667, 0.062], ["N", 0.8333, 0.1667, 0.062], ["Ga", 0.0, 0.5, 0.0994], ["Ga", 0.1667, 0.8333, 0.0994], ["Ga", 0.0, 0.0, 0.0994], ["Ga", 0.1667, 0.3333, 0.0994], ["Ga", 0.3333, 0.6667, 0.0994], ["Ga", 0.3333, 0.1667, 0.0994], ["Ga", 0.5, 0.5, 0.0994], ["Ga", 0.6667, 0.8333, 0.0994], ["Ga", 0.5, 0.0, 0.0994], ["Ga", 0.6667, 0.3333, 0.0994], ["Ga", 0.8333, 0.6667, 0.0994], ["Ga", 0.8333, 0.1667, 0.0994], ["N", 0.1667, 0.6667, 0.1117], ["N", 0.3333, 1.0, 0.1117], ["N", 0.1667, 0.1667, 0.1117], ["N", 0.3333, 0.5, 0.1117], ["N", 0.5, 0.8333, 0.1117], ["N", 0.5, 0.3333, 0.1117], ["N", 0.6667, 0.6667, 0.1117], ["N", 0.8333, 1.0, 0.1117], ["N", 0.6667, 0.1667, 0.1117], ["N", 0.8333, 0.5, 0.1117], ["N", 0.0, 0.8333, 0.1117], ["N", 1.0, 0.3333, 0.1117], ["Ga", 0.1667, 0.6667, 0.1492], ["Ga", 0.3333, 1.0, 0.1492], ["Ga", 0.1667, 0.1667, 0.1492], ["Ga", 0.3333, 0.5, 0.1492], ["Ga", 0.5, 0.8333, 0.1492], ["Ga", 0.5, 0.3333, 0.1492], ["Ga", 0.6667, 0.6667, 0.1492], ["Ga", 0.8333, 1.0, 0.1492], ["Ga", 0.6667, 0.1667, 0.1492], ["Ga", 0.8333, 0.5, 0.1492], ["Ga", 0.0, 0.8333, 0.1492], ["Ga", 1.0, 0.3333, 0.1492], ["N", 0.0, 0.5, 0.1614], ["N", 0.1667, 0.8333, 0.1614], ["N", 0.0, 0.0, 0.1614], ["N", 0.1667, 0.3333, 0.1614], ["N", 0.3333, 0.6667, 0.1614], ["N", 0.3333, 0.1667, 0.1614], ["N", 0.5, 0.5, 0.1614], ["N", 0.6667, 0.8333, 0.1614], ["N", 0.5, 0.0, 0.1614], ["N", 0.6667, 0.3333, 0.1614], ["N", 0.8333, 0.6667, 0.1614], ["N", 0.8333, 0.1667, 0.1614], ["Ga", 0.0, 0.5, 0.1989], ["Ga", 0.1667, 0.8333, 0.1989], ["Ga", 0.0, 0.0, 0.1989], ["Ga", 0.1667, 0.3333, 0.1989], ["Ga", 0.3333, 0.6667, 0.1989], ["Ga", 0.3333, 0.1667, 0.1989], ["Ga", 0.5, 0.5, 0.1989], ["Ga", 0.6667, 0.8333, 0.1989], ["Ga", 0.5, 0.0, 0.1989], ["Ga", 0.6667, 0.3333, 0.1989], ["Ga", 0.8333, 0.6667, 0.1989], ["Ga", 0.8333, 0.1667, 0.1989], ["N", 0.1667, 0.6667, 0.2111], ["N", 0.3333, 1.0, 0.2111], ["N", 0.1667, 0.1667, 0.2111], ["N", 0.3333, 0.5, 0.2111], ["N", 0.5, 0.8333, 0.2111], ["N", 0.5, 0.3333, 0.2111], ["N", 0.6667, 0.6667, 0.2111], ["N", 0.8333, 1.0, 0.2111], ["N", 0.6667, 0.1667, 0.2111], ["N", 0.8333, 0.5, 0.2111], ["N", 0.0, 0.8333, 0.2111], ["N", 1.0, 0.3333, 0.2111], ["H", 0.3333, 1.0, 0.2307], ["H", 0.1667, 0.1667, 0.2307], ["H", 0.3333, 0.5, 0.2307], ["H", 0.5, 0.8333, 0.2307], ["H", 0.6667, 0.6667, 0.2307], ["H", 0.6667, 0.1667, 0.2307], ["H", 0.8333, 0.5, 0.2307], ["H", 0.0, 0.8333, 0.2307], ["H", 1.0, 0.3333, 0.2307], ["O", 0.4052, 0.5618, 0.917], ["Ba", 0.8772, 0.2984, 0.5965], ["O", 0.7642, 0.3423, 0.9672], ["O", 0.2932, 0.9925, 0.9026], ["O", 0.8212, 0.5816, 0.794], ["O", 0.4074, 0.6788, 0.8242], ["Ti", 0.3312, 0.0163, 0.8074], ["Ba", 0.9804, 0.5998, 0.9468], ["Ba", 0.2358, 0.0667, 0.6609], ["O", 0.262, 0.9399, 0.6206], ["Ba", 0.5721, 0.8102, 0.7869], ["Ba", 0.5648, 0.9953, 0.6583], ["Ba", 0.4925, 0.6803, 0.8717], ["O", 0.183, 0.3411, 0.9628], ["O", 0.7525, 0.8184, 0.7422], ["O", 0.7564, 0.9378, 0.8265], ["O", 0.4873, 0.8123, 0.7368], ["O", 0.8334, 0.8617, 0.6197], ["O", 0.3264, 0.3331, 0.653], ["O", 0.8008, 0.7887, 0.5619], ["O", 0.3377, 0.4138, 0.8536], ["Ba", 0.91, 0.8041, 0.8236], ["O", 0.3359, 0.7957, 0.8628], ["Ba", 0.5822, 0.3439, 0.6573], ["O", 0.4746, 0.5259, 0.9641], ["Ti", 0.7586, 0.4317, 0.8808], ["O", 0.9999, 0.9374, 0.6821], ["Ba", 0.1224, 0.4189, 0.8794], ["Ba", 0.9205, 0.3161, 0.7457], ["Ti", 0.295, 0.7521, 0.8294], ["Ba", 0.079, 0.6816, 0.7727], ["O", 0.431, 0.1574, 0.8307], ["Ti", 0.3513, 0.0305, 0.5921], ["O", 0.1641, 0.8466, 0.9627], ["O", 0.5469, 0.6351, 0.7032], ["O", 0.8696, 0.562, 0.9044], ["O", 0.7027, 0.9392, 0.6926], ["Ba", 0.4009, 0.9386, 0.9408], ["Ba", 0.3151, 0.4837, 0.7409], ["Ba", 0.6948, 0.5598, 0.7541], ["Ba", 0.0557, 0.0111, 0.7483], ["O", 0.6853, 0.3499, 0.5722], ["O", 0.7995, 0.0764, 0.5709], ["O", 0.3065, 0.0702, 0.7766], ["O", 0.6545, 0.992, 0.9778], ["O", 0.8911, 0.5306, 0.7359], ["O", 0.1798, 0.8771, 0.8246], ["Ti", 0.6256, 0.807, 0.7189], ["Ba", 0.4081, 0.0021, 0.7343], ["O", 0.0922, 0.2368, 0.7269], ["O", 0.4521, 0.0958, 0.6836], ["Ba", 0.1611, 0.0767, 0.9367], ["O", 0.0812, 0.4588, 0.6301], ["O", 0.3607, 0.6536, 0.5742], ["O", 0.759, 0.5226, 0.8515], ["Ba", 0.584, 0.3983, 0.9399], ["Ti", 0.2952, 0.52, 0.9446], ["Ba", 0.0053, 0.0227, 0.5882], ["Ba", 0.8536, 0.6484, 0.6017], ["O", 0.5026, 0.4702, 0.5713], ["O", 0.994, 0.5379, 0.5744], ["O", 0.0491, 0.4588, 0.6843], ["O", 0.9925, 0.035, 0.7941], ["Ba", 0.8662, 0.3976, 0.8212], ["O", 0.9946, 0.9223, 0.8678], ["Ti", 0.9529, 0.4319, 0.655], ["Ba", 0.8511, 0.037, 0.8746], ["O", 0.8818, 0.5521, 0.6518], ["O", 0.9925, 0.227, 0.8349], ["O", 0.7911, 0.6496, 0.9635], ["O", 0.4005, 0.8954, 0.8024], ["Ti", 0.5403, 0.3414, 0.5898], ["Ba", 0.5206, 0.0661, 0.8752], ["O", 0.4882, 0.1877, 0.6125], ["O", 0.1189, 0.2913, 0.5748], ["O", 0.3905, 0.1671, 0.9629], ["Ba", 0.9357, 0.2306, 0.9408], ["O", 0.5834, 0.3163, 0.8929], ["Ba", 0.3144, 0.4395, 0.6057], ["O", 0.3439, 0.6851, 0.964], ["Ba", 0.7761, 0.7731, 0.6644], ["O", 0.8062, 0.253, 0.6508], ["O", 0.3511, 0.1837, 0.5734], ["Ba", 0.6018, 0.8261, 0.5959], ["O", 0.9472, 0.0193, 0.9648], ["Ba", 0.3233, 0.5426, 0.6698], ["Ba", 0.5367, 0.4258, 0.8227], ["O", 0.1641, 0.8495, 0.7335], ["O", 0.4638, 0.9759, 0.5753], ["Ba", 0.9688, 0.1523, 0.6864], ["O", 0.6117, 0.4684, 0.6153], ["O", 0.8271, 0.3178, 0.8716], ["O", 0.1702, 0.8921, 0.5726], ["O", 0.8205, 0.18, 0.7893], ["Ba", 0.0929, 0.7767, 0.8787], ["Ba", 0.2368, 0.156, 0.8668], ["Ba", 0.2101, 0.6955, 0.6047], ["O", 0.0623, 0.1988, 0.9029], ["Ba", 0.224, 0.4256, 0.8092], ["O", 0.4391, 0.731, 0.6349], ["Ba", 0.0182, 0.6836, 0.7008], ["Ba", 0.6533, 0.7813, 0.9424], ["O", 0.1322, 0.4926, 0.929], ["Ti", 0.8903, 0.0977, 0.8102], ["O", 0.6226, 0.9128, 0.9037], ["O", 0.1329, 0.49, 0.7675], ["O", 0.1253, 0.5913, 0.8277], ["O", 0.4649, 0.5172, 0.7796]]}, "definitions": "The barrier for holes is the channel's valence edge less the insulator's, and that for electrons is the insulator's conduction edge less the channel's. By our own rule, the glass's valence edge passes over one filled level for every 20 anions, which in oxides usually puts it 0.2 to 0.7 eV under the highest, and with nitrogen can put it further. Its conduction edge passes over up to as many empty levels that are spread over fewer than ten atoms.", "run_times": ["r²SCAN and HSE06 on the channel's crystal (4 atoms): 11 s on 16 vCPUs (Intel Xeon).", "melt, quench and vibrations of the glass with PET-MAD, 6 runs (88 atoms): 567 to 1,671 s each on 4 vCPUs (AMD EPYC, Intel Xeon).", "r²SCAN relaxation of the glass in the DFT code, 6 runs (88 atoms): 471 to 1,022 s each on 16 vCPUs (Intel Xeon).", "levels of the glass in the DFT code, once with HSE06 and twice with dielectric-dependent PBE0, 6 runs (88 atoms): 453 to 738 s each on 16 vCPUs (Intel Xeon).", "melt and quench of the insulator on the channel with PET-MAD, 10 runs (276 atoms): 852 to 2,366 s each on 16 vCPUs (AMD EPYC).", "r²SCAN relaxation of the stack in the DFT code, 10 runs (366 atoms): 873 to 1,919 s each on 16 vCPUs (Intel Xeon)."]}